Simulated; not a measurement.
{"material": "amorphous SiO₂/largely crystalline HfO₂ with an oxide layer of U, at 10.9×10¹⁴ cations/cm²", "family": "thinner and thicker dipole layers between amorphous silica and largely crystalline hafnia", "design": {"dopant": "U", "codopant": null, "share": 50, "cations": 12}, "added_cations_1e14_per_cm2": {"U": 10.88}, "method": "Learned potentials made this structure. NEP89 quenched the two films, and PET-MAD relaxed them, and then, with every mass set to 25 u, melted the middle of the stack at 5000 K, held it at 3200 K for 4.5 ps, cooled it to 1400 K in 9 ps and then to 100 K, and relaxed it. r²SCAN at 500 eV (PAW, Γ point, dipole correction) then relaxed it for up to 12 steps, towards 0.12 eV/Å. Atoms tagged 0 stayed where the potentials put them, and those tagged 2 moved as one body. The undoped stacks' and crystalline oxides' values were calculated beforehand in the DFT code, with the same PAW files. A threshold shift is the vacuum step of a blank, which is the same stack with a layer of HfO₂, less this stack's. The blank's layer has as many cations as this one. What HSE06 adds to the blank is taken from a blank with eight. No cell was tested for whether bonds still join the silica to the hafnia.", "check_against_measurements": "At this dose the method failed its check. With La, Al and Y, mean shifts from the blank were 0.37 V off, where predicting no shift gives 0.29, though the three came out in the measured order. From the stack with no layer, which wasn't the check's zero, they were 0.20 V off. The measured values were interpolated or scaled from other doses, and the other elements and quantities are unchecked at this one. No measured shift was compared for U.", "limits": "There is no silicon channel, gate metal or fixed charge, and the layer was put at the interface by hand. The potentials have no explicit long-range electrostatics. PET-MAD's energies favour large dipoles more than r²SCAN's do, so it probably exaggerates differences between layers. The slab's free faces can set its gap. The melt's height is fixed by an assumed volume for each oxide, which the added thickness mostly repeats.", "note": "This is one small glass. Its step scatters from glass to glass by 0.6 to 1.2 V, depending on the layer, so only the mean of many is a prediction. A state's shares are as the DFT code divides it among the atoms, and another division would give other shares.", "zero_of_the_shifts": "The blank only adds HfO₂ to HfO₂, which should shift nothing, yet its vacuum step lies 0.41 ± 0.05 V from that of the stack with no layer, for an unknown cause. So the zero of these shifts is unsure by about that much, and those from the blank were mostly more negative than the measured ones. This layer's mean shift is negative from the blank and positive from the stack with no layer, so the calculation doesn't show which way it moves a threshold.", "threshold_shift_of_all_cells_V": {"mean": -0.301, "standard_error": 0.068, "cells": 117, "mean_from_the_stack_with_no_layer": 0.096}, "left_out_of_the_mean_because": "the gap was under 0.2 eV", "r2SCAN": {"vacuum_step_hafnia_less_silica_eV": -0.088, "slab_gap_eV": 0.059, "highest_filled_state_shares": {"Si": 0.0, "O": 0.84, "Hf": 0.03, "U": 0.13}, "lowest_empty_state_shares": {"Si": 0.0, "O": 0.09, "Hf": 0.0, "U": 0.91}, "threshold_shift_V": -2.162, "largest_force_left_eV_per_angstrom": 0.184, "dopants": {"U": {"effective_coordination_number": 4.04, "oxygen_bond_angstrom": 1.972, "share_of_its_oxygens_on_Si": 0.2, "share_of_its_oxygens_on_Hf": 0.44}}, "Si_O_Si_bridges": 42, "oxygens_on_one_Si": 12, "O_O_bonds": 0}, "structure_from_the_learned_potentials": {"cell_angstrom": [10.5, 10.5, 33.0], "elements": "Si O O O O Si Si O O O Si O Si O O Si Si O Si Si O O O O O O O Si O O Si O O O O O O O Si O Si Si O O Si O Si O O O O Si O O O O Si O O O Si O O Si O O Si O O Si Si Si O Hf Hf O O O O O O O O Hf O Hf O O O O O Hf O Hf O Hf O O O O O Hf Hf O O Hf Hf O O O O O Hf Hf O O O O Hf Hf O O O O Hf Hf O O O O Hf Hf O O Hf Hf O Hf Hf O O O Hf O U O O U U O O O O O O O O O O O U O U O O O U O O O U O O O O O O O O U O U O O U O U O U O O O", "tags": "000001011011011100101010101100101100001101100101011011011110000110100100221222121111112221212121122121112212111222111122122112111222222112212211111111111111111111111111111111111111111111111111", "positions_angstrom": [[2.89, 8.423, 5.953], [7.888, 6.806, 6.301], [8.286, 2.009, 7.28], [9.665, 8.575, 5.805], [4.387, 8.602, 5.378], [9.435, 1.886, 15.4], [6.776, 9.222, 8.835], [4.14, 3.443, 9.916], [10.06, 3.68, 12.733], [8.072, 8.752, 7.971], [9.634, 2.123, 12.471], [10.222, 5.058, 10.633], [1.938, 3.24, 7.02], [7.236, 10.439, 9.811], [0.254, 1.107, 21.577], [9.133, 6.076, 10.045], [1.843, 8.073, 8.494], [3.144, 2.26, 6.54], [6.37, 7.012, 11.014], [1.388, 6.0, 6.495], [6.007, 2.022, 10.709], [4.971, 0.527, 5.788], [1.214, 8.218, 12.379], [1.742, 9.541, 5.596], [4.679, 4.272, 16.332], [8.966, 5.626, 8.49], [9.814, 7.546, 10.377], [10.417, 8.916, 18.014], [0.643, 9.047, 7.953], [0.4, 2.81, 6.716], [0.674, 0.931, 10.111], [2.182, 4.626, 6.257], [3.179, 10.079, 15.027], [9.407, 8.407, 16.857], [7.006, 9.18, 5.543], [5.868, 2.868, 6.232], [1.496, 6.551, 8.026], [10.315, 5.756, 6.197], [0.544, 8.422, 10.945], [6.232, 8.007, 9.74], [8.16, 8.385, 6.376], [7.006, 0.855, 11.158], [8.27, 1.682, 11.717], [10.125, 0.452, 6.325], [8.85, 5.644, 6.866], [2.246, 1.374, 9.954], [0.329, 9.528, 6.415], [1.982, 8.001, 10.089], [4.987, 1.571, 8.292], [0.263, 1.701, 11.429], [1.411, 5.69, 12.685], [9.874, 1.693, 7.297], [0.33, 9.914, 10.476], [6.338, 10.489, 12.325], [2.157, 7.042, 5.518], [7.654, 6.04, 10.728], [5.763, 9.104, 12.942], [1.912, 3.738, 11.217], [9.714, 1.38, 13.878], [5.635, 9.435, 7.708], [4.702, 1.822, 6.699], [6.578, 3.609, 8.594], [3.113, 8.473, 7.57], [0.638, 4.532, 11.864], [3.148, 7.332, 16.422], [1.97, 3.516, 8.605], [2.594, 2.989, 9.976], [10.328, 1.296, 8.782], [8.047, 4.34, 6.402], [5.462, 2.695, 9.38], [7.188, 3.207, 7.124], [5.518, 9.542, 6.094], [3.504, 2.166, 25.795], [0.003, 0.696, 27.188], [10.224, 9.746, 21.05], [7.0, 2.166, 25.799], [5.249, 4.653, 27.564], [5.255, 7.094, 27.615], [5.523, 8.345, 23.954], [5.256, 9.903, 27.561], [8.369, 0.64, 23.486], [6.994, 7.422, 22.0], [8.53, 8.397, 24.027], [3.619, 7.671, 22.97], [1.923, 5.038, 15.704], [9.373, 4.405, 22.636], [0.001, 4.694, 25.607], [10.498, 7.417, 25.802], [0.009, 9.945, 25.603], [9.791, 2.453, 18.909], [1.756, 9.9, 27.559], [6.866, 6.446, 23.731], [3.501, 4.694, 25.609], [3.816, 0.91, 23.727], [0.002, 2.168, 25.801], [7.104, 2.209, 23.04], [3.471, 9.685, 22.75], [3.502, 7.415, 25.805], [8.75, 4.653, 27.563], [6.906, 4.625, 22.764], [7.006, 7.413, 25.796], [7.418, 10.092, 19.266], [10.389, 7.488, 23.426], [5.884, 2.71, 21.4], [1.756, 1.842, 27.611], [3.504, 0.696, 27.186], [1.746, 2.592, 21.599], [8.748, 7.098, 27.622], [3.76, 8.976, 18.447], [6.67, 7.876, 12.349], [8.638, 3.11, 24.066], [3.508, 9.94, 25.604], [7.002, 5.947, 27.192], [8.75, 3.283, 26.09], [7.178, 3.92, 17.501], [2.23, 3.452, 17.665], [9.598, 5.051, 20.57], [4.589, 8.154, 21.056], [7.001, 0.698, 27.19], [8.751, 8.533, 26.087], [5.842, 0.505, 23.126], [1.749, 4.65, 27.563], [8.756, 9.906, 27.555], [8.434, 2.842, 21.477], [6.008, 6.874, 20.207], [1.751, 8.531, 26.087], [0.358, 3.089, 22.99], [1.833, 7.847, 23.995], [5.406, 0.041, 20.063], [5.25, 1.846, 27.617], [5.251, 3.286, 26.09], [5.255, 8.531, 26.088], [1.746, 7.092, 27.617], [7.002, 9.943, 25.606], [10.497, 5.946, 27.193], [7.157, 9.492, 23.021], [0.529, 5.695, 22.597], [1.753, 3.284, 26.087], [3.499, 5.945, 27.195], [0.064, 9.61, 23.023], [8.75, 1.846, 27.617], [7.003, 4.691, 25.608], [10.401, 1.07, 23.663], [7.077, 8.182, 19.257], [3.637, 10.066, 20.509], [2.42, 6.931, 21.418], [9.616, 4.877, 17.688], [0.894, 6.107, 20.527], [8.428, 5.33, 16.342], [8.099, 9.961, 21.187], [1.089, 8.437, 15.064], [4.256, 8.838, 12.314], [5.971, 1.54, 15.848], [1.889, 1.307, 23.959], [8.79, 3.351, 15.412], [2.903, 3.91, 22.704], [3.458, 6.76, 13.901], [1.559, 4.158, 20.387], [8.624, 0.69, 16.105], [6.706, 9.632, 17.19], [1.355, 6.682, 15.21], [8.652, 9.002, 14.141], [1.414, 1.736, 17.867], [10.17, 7.741, 21.408], [9.91, 6.087, 15.038], [1.832, 9.531, 20.553], [8.294, 3.527, 19.435], [3.503, 1.513, 21.801], [5.222, 6.365, 18.287], [7.117, 1.61, 18.77], [3.709, 5.276, 17.615], [4.887, 6.331, 11.218], [9.524, 9.929, 19.012], [5.832, 9.159, 14.544], [0.457, 7.658, 18.858], [0.444, 1.932, 16.134], [5.184, 2.8, 23.957], [7.239, 6.475, 15.541], [8.866, 6.01, 23.775], [7.752, 9.252, 15.651], [4.76, 3.282, 18.743], [3.42, 9.412, 16.657], [4.779, 6.004, 23.394], [3.549, 0.954, 17.373], [4.805, 4.149, 22.233], [2.446, 6.016, 18.733], [5.539, 2.367, 17.373], [1.152, 9.955, 17.554], [3.093, 7.128, 12.131], [2.115, 1.478, 19.658], [7.125, 4.953, 19.892], [4.61, 5.366, 20.695]]}, "structure_after_r2SCAN": {"cell_angstrom": [10.5, 10.5, 33.0], "elements": "Si O O O O Si Si O O O Si O Si O O Si Si O Si Si O O O O O O O Si O O Si O O O O O O O Si O Si Si O O Si O Si O O O O Si O O O O Si O O O Si O O Si O O Si O O Si Si Si O Hf Hf O O O O O O O O Hf O Hf O O O O O Hf O Hf O Hf O O O O O Hf Hf O O Hf Hf O O O O O Hf Hf O O O O Hf Hf O O O O Hf Hf O O O O Hf Hf O O Hf Hf O Hf Hf O O O Hf O U O O U U O O O O O O O O O O O U O U O O O U O O O U O O O O O O O O U O U O O U O U O U O O O", "tags": "000001011011011100101010101100101100001101100101011011011110000110100100221222121111112221212121122121112212111222111122122112111222222112212211111111111111111111111111111111111111111111111111", "positions_angstrom": [[2.89, 8.423, 5.953], [7.888, 6.806, 6.301], [8.286, 2.009, 7.28], [9.665, 8.575, 5.805], [4.387, 8.602, 5.378], [9.353, 1.259, 15.572], [6.776, 9.222, 8.835], [4.127, 3.375, 9.959], [10.058, 3.519, 12.858], [8.072, 8.752, 7.971], [9.633, 1.944, 12.628], [10.049, 4.905, 10.71], [1.938, 3.24, 7.02], [7.224, 10.387, 9.88], [0.073, -0.022, 21.996], [9.077, 6.014, 10.066], [1.843, 8.073, 8.494], [3.144, 2.26, 6.54], [6.313, 7.022, 10.985], [1.388, 6.0, 6.495], [6.091, 2.029, 10.707], [4.971, 0.527, 5.788], [1.236, 8.218, 12.364], [1.742, 9.541, 5.596], [4.4, 3.575, 16.844], [8.966, 5.626, 8.49], [9.836, 7.441, 10.42], [10.158, 8.302, 18.451], [0.643, 9.047, 7.953], [0.4, 2.81, 6.716], [0.63, 0.893, 10.127], [2.182, 4.626, 6.257], [2.967, 9.036, 15.36], [9.265, 7.695, 17.269], [7.006, 9.18, 5.543], [5.868, 2.868, 6.232], [1.496, 6.551, 8.026], [10.315, 5.756, 6.197], [0.546, 8.378, 10.925], [6.191, 7.985, 9.692], [8.16, 8.385, 6.376], [6.962, 0.79, 11.24], [8.229, 1.501, 11.94], [10.125, 0.452, 6.325], [8.85, 5.644, 6.866], [2.202, 1.345, 9.974], [0.329, 9.528, 6.415], [1.978, 7.981, 10.09], [4.987, 1.571, 8.292], [0.191, 1.605, 11.471], [1.278, 5.583, 12.727], [9.874, 1.693, 7.297], [0.284, 9.86, 10.447], [6.155, 10.444, 12.344], [2.157, 7.042, 5.518], [7.577, 6.022, 10.698], [5.784, 9.026, 13.049], [1.838, 3.695, 11.203], [9.824, 1.154, 13.999], [5.635, 9.435, 7.708], [4.702, 1.822, 6.699], [6.578, 3.609, 8.594], [3.113, 8.473, 7.57], [0.536, 4.399, 11.89], [2.731, 6.527, 16.801], [1.97, 3.516, 8.605], [2.567, 2.954, 9.98], [10.328, 1.296, 8.782], [8.047, 4.34, 6.402], [5.475, 2.678, 9.394], [7.188, 3.207, 7.124], [5.518, 9.542, 6.094], [3.278, 1.129, 26.303], [-0.223, -0.341, 27.696], [10.028, 8.6, 21.352], [6.773, 1.128, 26.308], [5.022, 3.616, 28.073], [5.028, 6.057, 28.124], [5.337, 7.319, 24.447], [5.029, 8.866, 28.069], [8.142, -0.389, 23.918], [6.79, 6.426, 22.473], [8.273, 7.351, 24.519], [3.402, 6.682, 23.555], [1.963, 4.152, 15.664], [9.12, 3.345, 23.164], [-0.226, 3.657, 26.116], [10.272, 6.38, 26.311], [-0.218, 8.908, 26.112], [9.673, 1.646, 19.305], [1.53, 8.863, 28.067], [6.684, 5.475, 24.255], [3.274, 3.657, 26.117], [3.591, -0.079, 24.267], [-0.225, 1.131, 26.31], [6.852, 1.174, 23.496], [3.288, 8.672, 23.331], [3.275, 6.378, 26.313], [8.523, 3.616, 28.072], [6.682, 3.65, 23.264], [6.779, 6.376, 26.305], [7.174, 9.229, 19.677], [10.158, 6.459, 23.96], [5.559, 1.775, 21.901], [1.529, 0.804, 28.119], [3.278, -0.342, 27.694], [1.495, 1.531, 22.052], [8.521, 6.061, 28.131], [3.493, 8.298, 18.861], [6.676, 7.891, 12.291], [8.351, 2.084, 24.556], [3.281, 8.903, 26.112], [6.776, 4.91, 27.7], [8.524, 2.246, 26.598], [6.942, 3.155, 17.901], [1.861, 2.774, 18.087], [9.412, 3.975, 21.125], [4.391, 7.207, 21.572], [6.774, -0.339, 27.699], [8.525, 7.496, 26.596], [5.612, -0.542, 23.492], [1.523, 3.613, 28.072], [8.529, 8.869, 28.064], [8.126, 1.859, 21.902], [5.827, 5.943, 20.68], [1.524, 7.494, 26.596], [0.068, 1.979, 23.399], [1.599, 6.832, 24.518], [5.278, -0.862, 20.573], [5.023, 0.809, 28.126], [5.024, 2.248, 26.598], [5.028, 7.494, 26.597], [1.519, 6.055, 28.125], [6.776, 8.906, 26.115], [10.27, 4.909, 27.701], [6.961, 8.473, 23.431], [0.338, 4.622, 23.144], [1.526, 2.246, 26.596], [3.272, 4.908, 27.703], [-0.186, 8.501, 23.405], [8.523, 0.809, 28.125], [6.776, 3.654, 26.117], [10.192, -0.084, 24.07], [6.784, 7.323, 19.646], [3.528, 9.09, 21.092], [2.217, 5.904, 22.009], [9.234, 4.148, 18.406], [0.699, 5.063, 21.123], [8.203, 4.55, 16.846], [7.932, 8.9, 21.578], [0.812, 7.45, 14.966], [4.202, 8.686, 12.588], [5.819, 0.961, 16.258], [1.662, 0.27, 24.43], [8.638, 2.687, 15.785], [2.672, 2.794, 23.176], [3.458, 6.356, 13.953], [1.418, 3.197, 20.882], [8.534, -0.055, 15.98], [6.649, 8.95, 17.524], [1.302, 5.773, 15.248], [8.552, 8.045, 14.487], [1.127, 0.981, 18.273], [9.918, 6.606, 21.928], [9.879, 5.229, 15.89], [1.756, 8.561, 21.155], [8.088, 2.643, 19.882], [3.232, 0.435, 22.274], [4.83, 5.551, 18.807], [6.879, 0.838, 19.186], [3.321, 4.521, 18.102], [4.8, 6.4, 11.256], [9.25, 9.366, 19.358], [5.94, 8.952, 14.622], [0.087, 7.308, 19.638], [0.255, 1.22, 16.482], [4.973, 1.739, 24.46], [7.157, 5.932, 16.072], [8.658, 4.979, 24.281], [7.659, 8.462, 15.961], [4.422, 2.497, 19.177], [3.137, 8.642, 17.078], [4.559, 5.004, 23.978], [3.188, 0.258, 17.585], [4.586, 3.228, 22.792], [2.016, 5.298, 19.194], [5.259, 1.652, 17.787], [0.94, 9.214, 17.876], [3.026, 7.064, 12.308], [1.86, 0.605, 20.017], [6.962, 4.125, 20.351], [4.451, 4.482, 21.243]]}, "run_times": ["melt and quench of 2 cells with the learned potential PET-MAD, 64 runs (192 atoms): 3,184 to 7,906 s each on 4 vCPUs (AMD EPYC, Intel Xeon).", "r²SCAN relaxation, 128 runs (192 atoms): 1,016 to 10,690 s each on 16 vCPUs (AMD EPYC, Intel Xeon).", "HSE06 single point, 4 runs (192 atoms): 844 to 1,442 s each on 16 vCPUs (AMD EPYC)."]}